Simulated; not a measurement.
{"formula": "ScMg4Pt15", "space_group": "P4/mmm", "property": "electric field gradients and quadrupole couplings", "method": {"name": "r²SCAN", "program": "dft", "known_error": "These runs use's own PAW data, which differ from the ground state's."}, "notes": ["The gradients are for atoms at rest. Vzz is the tensor's principal value of largest size. A coupling is the size of eQVzz/h, for the isotope's tabulated quadrupole moment Q (Stone, IAEA, INDC(NDS)-0833, 2021). A site's number counts its element's sites in the structure's order.", "Spin–orbit coupling is left out, which can move the gradients at and beside Pt. In our tests it moved some heavy elements' by next to nothing, and Bi's in Bi₂Se₃ by over half."], "caution": "Some of these results are doubtful; see the notes after them.", "structure": {"cell": {"a": 3.939, "c": 19.68}, "sites": [["Sc", "1a", 0, 0, 0], ["Mg", "2g", 0, 0, 0.202], ["Mg", "2g", 0, 0, 0.4002], ["Pt", "1c", 0.5, 0.5, 0], ["Pt", "2e", 0, 0.5, 0.5], ["Pt", "2h", 0.5, 0.5, 0.2013], ["Pt", "2h", 0.5, 0.5, 0.4006], ["Pt", "4i", 0, 0.5, 0.1017], ["Pt", "4i", 0, 0.5, 0.3009]], "relaxed_in": "r²SCAN", "starting_structure": "a guess, made by putting other elements into another crystal's structure, and relaxing or resizing it with learned potentials"}, "values": {"sites": {"Sc": {"Vzz_1e21_V_per_m2": -0.09, "asymmetry": 0.0, "isotope": "45Sc", "quadrupole_coupling_size_MHz": 0.495, "highest_NQR_line_MHz": 0.106}, "Mg1": {"Vzz_1e21_V_per_m2": 0.05, "asymmetry": 0.0, "isotope": "25Mg", "quadrupole_coupling_size_MHz": 0.234, "highest_NQR_line_MHz": 0.07}, "Mg2": {"Vzz_1e21_V_per_m2": 0.02}, "Pt1": {"Vzz_1e21_V_per_m2": -11.7, "asymmetry": 0.0, "Vzz_axis": "along c"}, "Pt2": {"Vzz_1e21_V_per_m2": -6.94, "asymmetry": 0.18, "Vzz_axis": "at right angles to c"}, "Pt3": {"Vzz_1e21_V_per_m2": -3.84, "asymmetry": 0.0, "Vzz_axis": "along c"}, "Pt4": {"Vzz_1e21_V_per_m2": -6.19, "asymmetry": 0.0, "Vzz_axis": "along c"}, "Pt5": {"Vzz_1e21_V_per_m2": -6.67, "asymmetry": 0.12, "Vzz_axis": "at right angles to c"}, "Pt6": {"Vzz_1e21_V_per_m2": -5.77, "asymmetry": 0.47, "Vzz_axis": "at right angles to c"}}}, "ground_state": {"method": "r²SCAN", "program": "dft", "energy_above_hull_meV_per_atom": 2, "magnetic_order": "none"}, "notes_on_the_results": {"notes": ["At Pt2, a coarser mesh of k-points changes the gradient by 9%.", "At Pt3, a coarser mesh of k-points changes the gradient by 10%.", "At Pt5, a coarser mesh of k-points changes the gradient by 6%.", "At Pt6, a coarser mesh of k-points changes the gradient by 8%.", "By Löwdin's projections in the DFT code, Pt1's d orbitals hold 8.98 electrons, and dxy + dx²−y² − (dxz + dyz)/2 − dz² is +0.06, with z along the axis of Vzz; Pt2's d orbitals hold 9.09 electrons, and dxy + dx²−y² − (dxz + dyz)/2 − dz² is +0.14, with z along the axis of Vzz; Pt5's d orbitals hold 9.03 electrons, and dxy + dx²−y² − (dxz + dyz)/2 − dz² is +0.11, with z along the axis of Vzz. These counts move charge from anions to cations, so they compare only between sites with like neighbours, and to about 0.03 electron. A positive imbalance makes Vzz more positive, but uneven p orbitals, which aren't counted, often outweigh it.", "The gradient at Pt1, Pt2, Pt3, Pt4, Pt5 and Pt6 is what is left of large parts that cancel.", "At Sc, Mg1 and Mg2, a coarser mesh of k-points may change the gradient by up to a quarter, or by 0.04 × 10²¹ V/m² where it is small.", "We haven't compared a gradient at Pt1, Pt2, Pt3, Pt4, Pt5 and Pt6 with measurement, so the known error doesn't cover it.", "At Mg2 the asymmetry comes out as 0.00, and 25Mg's coupling and highest NQR line as 0.118 and 0.035 MHz. Only Vzz is given as a value, and it shows only that the gradient is near zero, since in a metal so small a one may be mostly the k-mesh's noise."]}, "run_times": {"this_property": ["r²SCAN single point with electric field gradients (20 atoms, 676 k-points): 67 s on 4 vCPUs (Intel Xeon).", "r²SCAN single point with electric field gradients on a coarser k-mesh as a check (20 atoms, 324 k-points): 94 s on 4 vCPUs (Intel Xeon).", "r²SCAN single point (20 atoms, 864 k-points): 45 s on 16 vCPUs (Intel Xeon).", "Together these used 23 vCPU-minutes."]}}